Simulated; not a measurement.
{"formula": "ScAl7N8", "space_group": "Cm", "property": "point defect", "of": {"defect": "Mg on Sc's site"}, "method": {"name": "r²SCAN supercell at one k-point, searched from several starting structures in PBEsol, relaxed in VASP, given its energies by single points in our DFT code, corrected for its size, and set against HSE06's band edges, with VASP's changes of energy in a larger supercell of 128 atoms", "program": "VASP 6.6.1 for the supercells' structures, with our DFT code for their energies, our DFT code for the band edges and the permittivity, and pydefect 0.10.1 for the correction", "known_error": "Twenty-four acceptors' levels were 0.26 eV from measured ones on average, and mostly too deep, and localised holes were up to 0.8 eV too deep; formation energies were 0.5 eV off for Schottky and Frenkel pairs, nearly all in halides, and a like calculation of neutral oxygen vacancies was 0.8 eV off; those tests had no larger supercell, with which 21 acceptors' error fell from 0.22 to 0.16 eV. All those tests but the oxygen vacancies' had VASP's energies for the supercells, and not our DFT code's. The cells weren't relaxed again in our DFT code, which would usually change the energies only slightly."}, "notes": ["Charges from +1 to −1 were calculated, in a supercell of 64 atoms whose images lie 9.8 Å apart. There, at one mean-value k-point, away from Γ, VASP relaxed eleven defect structures with PBEsol, and then, with r²SCAN, the best at each charge that the defect held. A relaxation stops, often at its first step in the second functional, once it is predicted to gain under 4 meV more in the first or 8 meV in the second, and that gain is counted. One that runs out of steps may have up to 50 meV left. The size correction (after Kumagai and Oba) uses a static permittivity of 8.4 to 10.0 by axis.", "The remaining notes are on the crystal's structure and ground state.", "The gap in r²SCAN is typically 20 to 30% too narrow, by our tests."], "caution": "Some of these results are doubtful; see the notes after them.", "values": {"host_band_gap_eV": 5.35, "stable_charges": [0, -1], "further_charges_may_be_stable": true, "transition_levels": [{"charges": "0/-1", "above_valence_band_eV": 1.22, "below_conduction_band_eV": 4.13, "kind": "hole localised at the defect"}], "formation_energy_with_fermi_level_at_valence_band_top_eV": {"0": 0.9, "-1": 2.12}, "formation_energy_with_fermi_level_in_mid_gap_eV": -0.56, "growth_for_these_energies": {"favours_the_defect": "most", "chemical_potentials_from_elements_at_0_K_eV": {"Mg": -0.85, "Sc": -3.33}, "in_equilibrium_with": ["the phases into which the crystal would decompose, in its place", "N₂ gas at 1000 K and 1 bar", "solid AlN from the Materials Project", "solid Mg₃N₂ from the Materials Project"]}, "unpaired_electrons": {"0": 1, "-1": 0}}, "structure": {"cell": {"a": 10.037, "b": 6.321, "c": 7.426, "beta": 132.42}, "sites": [["Sc", "2a", 0, 0, 0], ["Al", "2a", 0.0914, 0, 0.6677], ["Al", "2a", 0.5068, 0, 0.0055], ["Al", "2a", 0.5827, 0, 0.6645], ["Al", "4b", 0.2544, 0.253, 0.5017], ["Al", "4b", 0.3413, 0.2476, 0.1728], ["N", "2a", 0.2063, 0, 1.0004], ["N", "2a", 0.2828, 0, 0.6683], ["N", "2a", 0.7004, 0, 0.0034], ["N", "2a", 0.762, 0, 0.6476], ["N", "4b", 0.0329, 0.2643, 0.1804], ["N", "4b", 0.4455, 0.2523, 0.5033]], "relaxed_in": "r²SCAN", "starting_structure": "an ordered model of a disordered alloy, made by putting other elements into a structure from the Materials Project or the Crystallography Open Database and relaxing it with the learned potential PET-OMat"}, "ground_state": {"method": "r²SCAN", "program": "our DFT code", "energy_above_hull_meV_per_atom": 84, "magnetic_order": "none"}, "notes_on_the_results": {"notes": ["Aligned by the mean electrostatic potential, HSE06's valence-band top lies 0.64 eV below r²SCAN's, and its conduction-band bottom 0.03 eV above r²SCAN's, whose gap is 4.67 eV with the supercell's settings. Unless it is said below, a deep level stays put while those edges move, so its depth changes by that edge's shift.", "The formation energies and levels are from single points in our DFT code with r²SCAN, at the same k-point, on the structures that VASP relaxed: the perfect cell's and the defect's at charges of +1, 0 and −1, and also as the trapped hole distorts it. The elements' energies are our DFT code's too, as the chemical potentials are. The structures, the spins, the orbitals that decide which states count, the changes in the larger supercell and the relaxation that follows a capture are VASP's. So are r²SCAN's own gap and band edges above, and the energy by which the perfect crystal traps a carrier, which therefore compares only roughly with the energies here.", "With r²SCAN, VASP also relaxed the states that are stable or nearly so in a larger supercell, of 128 atoms whose images lie 11.9 Å apart, and corrected them likewise. That changed their energies by 0.00 eV at 0 with the hole trapped and −0.03 eV at −1. The results include those changes, while the structures, the relaxation that follows a capture and any other state's energy are the first cell's. Counting from the valence-band top, the first cell alone gave (0/−1) at 1.25 eV.", "At the level (0/−1) the hole is localised on a single N (one with 3 Al and 1 Mg neighbours). Its energy is taken from the orbital that it empties, in the distorted cell with that orbital filled, since r²SCAN would spread it out, and moves with the valence-band top from r²SCAN to HSE06. It isn't known whether the defect can turn positive, since no starting structure put a second hole into the first one's distortion.", "At a charge of −1, it has 4 N at 2.00 to 2.04 Å, where Sc had 4 N at 2.02 to 2.07 Å. At a charge of 0 the defect has the localised hole. 58% of its orbital is on one N. The N's 3 bonds to Al, of 1.86 Å, lengthen by 0.06 Å, and its bond to Mg, of 2.04 Å, lengthens by 0.13 Å.", "These energies put the crystal 84 meV per atom above its competing phases of other formulas, so it is taken as level with them, which narrows the chemical potentials' range or fixes them.", "The following capture's numbers are only for information, and aren't settled, since the carrier is loosely trapped, and in GaN such a one's emission came out 0.8 eV too low. At a charge of 0 the defect can capture an electron from the conduction-band bottom, which frees 4.13 eV. The atoms then move, by 1.0 amu^½ Å in mass-weighted distance, and give 0.66 eV to phonons, so the emission peaks at 3.47 eV. Of that relaxation, 0.22 eV is the correction for the cell's size, mostly for the ions' polarisation beyond it. The motion and its forces are only those within the cell. By the forces that set off that motion, the phonons' mean energy is 76 meV, and so the Huang–Rhys factor is 8.7. That makes the band 0.53 eV wide at half its height in the cold, and 0.56 eV at 300 K. The two states' parabolas cross 4.5 eV up, which is the classical barrier to capture without light. Any error in HSE06's gap passes into these energies.", "By this method a hole also traps itself in the perfect crystal, by 0.41 eV, so no more than the rest of its depth binds it to the defect.", "N₂ is taken as no richer than at 1000 K and 1 bar, and all else is at 0 K. With the Fermi level less than 3.23 eV below the conduction-band bottom its energy is below zero, so it would form until it had pushed the Fermi level back. No growth is in equilibrium with so unstable a crystal. Its own atoms' chemical potentials are on average 0.08 eV higher than those that are used, and one element's may be several times that, which would shift the formation energies, but not the levels.", "In GaN, two holes that spread as far over their neighbours as this one still came out about 0.2 eV too deep in the larger supercell. Only the nearest neighbours are listed, so longer bonds may be left out. HSE06 often makes so wide a gap too narrow, by a few tenths of an eV or, in the widest, by over 2 eV, so levels may lie further from one edge or both than is given, and one just inside the true gap may be missed. The edges' error also passes into the formation energies of charged states, and of those with a shallow or localised carrier."]}, "run_times": {"this_property": ["Our DFT code, r²SCAN single point, 6 runs: from 8 s (16 atoms, 63 k-points) to 28 s (64 atoms, 1 k-point, spin-polarised) on 4 vCPUs, summing to 87 s.", "Our DFT code, HSE06 single point with band energies (16 atoms, 32 k-points, bands at 3 k-points): 47 s on 16 vCPUs (AMD EPYC).", "Our DFT code, r²SCAN single point with band energies, 2 runs (16 atoms, 108 k-points): 12 s (bands at 4 k-points) and 25 s (bands at 14 k-points) on 4 vCPUs.", "Our DFT code, r²SCAN DFPT Γ-point phonons, permittivity and Born charges with their ground state (16 atoms, 63 k-points, 63-point k-mesh for the density and further k-points of its own for the field's response): 95 s on 16 vCPUs (Intel Xeon).", "pydefect, finite-size charge corrections, 18 runs: 2 to 4 s each on 4 vCPUs, summing to 40 s.", "Its runs, timed or not, include those on the perfect crystal, and any on an element, but not those behind its hull of competing phases."]}}